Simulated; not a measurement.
{"formula": "RbHf2Cl9", "space_group": "P2/c", "property": "electric field gradients and quadrupole couplings", "method": {"name": "r²SCAN+rVV10", "program": "dft", "known_error": "In our tests on 74 crystals, 83 quadrupole couplings of various elements lay typically 10% from the measured ones, and within 25% four times in five, though small ones can be far off."}, "notes": ["The gradients are for atoms at rest. Vzz is the tensor's principal value of largest size. A coupling is the size of eQVzz/h, for the isotope's tabulated quadrupole moment Q (Stone, IAEA, INDC(NDS)-0833, 2021). A site's number counts its element's sites in the structure's order.", "Spin–orbit coupling is left out, which can move the gradients at and beside Hf. In our tests it moved some heavy elements' by next to nothing, and Bi's in Bi₂Se₃ by over half.", "The remaining notes are on the crystal's structure and ground state.", "The gap of a halide in r²SCAN+rVV10 is typically 25 to 35% too narrow, by our tests."], "values": {"sites": {"Rb": {"Vzz_1e21_V_per_m2": 0.91, "asymmetry": 0.23, "isotope": "87Rb", "quadrupole_coupling_size_MHz": 2.94, "highest_NQR_line_MHz": 1.48}, "Hf": {"Vzz_1e21_V_per_m2": 4.03, "asymmetry": 0.7, "isotope": "177Hf", "quadrupole_coupling_size_MHz": 328, "highest_NQR_line_MHz": 66.7}, "Cl1": {"Vzz_1e21_V_per_m2": -8.88, "asymmetry": 0.07, "Vzz_axis": "at 90° to its shortest bond (to Hf)", "isotope": "35Cl", "quadrupole_coupling_size_MHz": 17.5, "highest_NQR_line_MHz": 8.78}, "Cl2": {"Vzz_1e21_V_per_m2": 5.66, "asymmetry": 0.38, "Vzz_axis": "towards a neighbouring Hf", "isotope": "35Cl", "quadrupole_coupling_size_MHz": 11.2, "highest_NQR_line_MHz": 5.72}, "Cl3": {"Vzz_1e21_V_per_m2": 4.94, "asymmetry": 0.39, "Vzz_axis": "towards a neighbouring Hf", "isotope": "35Cl", "quadrupole_coupling_size_MHz": 9.76, "highest_NQR_line_MHz": 5.0}, "Cl4": {"Vzz_1e21_V_per_m2": 4.61, "asymmetry": 0.32, "Vzz_axis": "towards a neighbouring Hf", "isotope": "35Cl", "quadrupole_coupling_size_MHz": 9.12, "highest_NQR_line_MHz": 4.64}, "Cl5": {"Vzz_1e21_V_per_m2": -9.35, "asymmetry": 0.15, "Vzz_axis": "at 90° to its shortest bond (to Hf)", "isotope": "35Cl", "quadrupole_coupling_size_MHz": 18.5, "highest_NQR_line_MHz": 9.26}}}, "structure": {"cell": {"a": 9.353, "b": 6.236, "c": 12.209, "beta": 112.25}, "sites": [["Rb", "2e", 0, 0.0959, 0.25], ["Hf", "4g", 0.3215, 0.2469, 0.6293], ["Cl", "2f", 0.5, 0.4542, 0.25], ["Cl", "4g", 0.1056, 0.3986, 0.6559], ["Cl", "4g", 0.2008, 0.0842, 0.0548], ["Cl", "4g", 0.2917, 0.4026, 0.448], ["Cl", "4g", 0.4124, 0.0912, 0.843]], "relaxed_in": "r²SCAN+rVV10", "starting_structure": "a guess, made by putting other elements into another crystal's structure, and relaxing or resizing it with learned potentials"}, "ground_state": {"method": "r²SCAN+rVV10", "program": "dft", "energy_above_hull_meV_per_atom": 0, "magnetic_order": "none"}, "notes_on_the_results": {"notes": ["By Löwdin's projections, Cl1's p orbital along the axis of Vzz holds 1.88 electrons, and the two across it 1.75 each on average; Cl2's p orbital along the axis of Vzz holds 1.73 electrons, and the two across it 1.84 each on average; Cl5's p orbital along the axis of Vzz holds 1.89 electrons, and the two across it 1.76 each on average. These counts move charge from anions to cations, so they compare only between sites with like neighbours, and to about 0.03 electron. In our tests an imbalance of under 0.2 electron followed the gradient poorly."]}, "run_times": {"this_property": ["r²SCAN+rVV10 single point with electric field gradients (24 atoms, 60 k-points): 21 s on 16 vCPUs (Intel Xeon).", "r²SCAN+rVV10 single point (24 atoms, 60 k-points): 32 s on 16 vCPUs (Intel Xeon).", "Together these used 14 vCPU-minutes."]}}